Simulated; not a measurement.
{"formula": "LaNi3Ge2", "space_group": "P6_3/mmc", "property": "relaxed structure and formation energy", "method": {"name": "r²SCAN", "program": "dft", "known_error": "On alloys and other crystals with few anions or none in our tests, it missed measured formation enthalpies by 0.05 eV per atom and volumes by 1.5% on average. Its competing phases and elements may have used any of our builds. Put on one zero, their energies agreed within 0.13 meV per atom in nine of ten, but about one magnetic run in fifty ended in another state."}, "notes": ["A learned potential took the relaxation's first steps, and DFT finished it. No distortion of lower symmetry was looked for, except any that an order of spins or orbitals brings, so the crystal may be unstable against one.", "The hull is built from a list of measured and predicted phases of these elements, in the same method. Most of those were relaxed by a learned potential and then loosely by DFT, which in a few left the potential's cell as it was.", "In our tests the cohesive energies of 22 transition metals missed by 0.4 eV per atom on average, and a compound carries its elements' errors in proportion.", "The states at the Fermi level are averaged over about 0.1 eV.", "A label such as Ni1 counts that element's sites, in the structure's order.", "The formation energy is relative to double hcp La, ferromagnetic fcc Ni and diamond Ge.", "Our list of phases has no other structure of this formula, so none was compared."], "values": {"formation_energy_eV_per_atom": -0.579, "energy_above_hull_meV_per_atom": 11, "cohesive_energy_eV_per_atom": 4.85, "band_gap_eV": 0.0, "states_at_fermi_level_per_eV_per_atom": 0.58, "unenhanced_sommerfeld_coefficient_mJ_per_K2_per_mol_of_atoms": 1.37, "density_g_per_cm3": 7.88, "volume_Å3_per_atom": 16.17, "magnetic_order": "none", "dimensions_of_bonding": 3, "is_polar": false, "nearest_neighbours_Å": {"Ni–Ge": 2.36, "Ni–Ni": 2.53, "La–Ge": 3.12}, "neighbours": {"La": "6 Ge at 3.12 Å, 8 Ni (6 at 3.38 and 2 at 3.44 Å) and 6 La at 4.03 Å", "Ni1": "6 Ni at 2.53 Å, 6 Ge at 2.70 Å and 2 La at 3.44 Å", "Ni2": "4 Ge (3 at 2.36 and 1 at 2.37 Å), 3 Ni at 2.53 Å and 3 La at 3.38 Å [3 more Ni at 3.07 Å]", "Ge": "7 Ni (3 at 2.36, 1 at 2.37 and 3 at 2.70 Å) and 3 La at 3.12 Å"}, "shortest_distances_of_other_pairs_Å": {"Ge–Ge": 3.6}, "lowest_mixture_of_other_formulas": [{"formula": "LaNi2Ge2", "space_group": "I4/mmm", "share_of_atoms": 0.5, "formation_energy_eV_per_atom": -0.701, "structure_is_from": "the Materials Project"}, {"formula": "LaNi5Ge3", "space_group": "Cmcm", "share_of_atoms": 0.3, "formation_energy_eV_per_atom": -0.518, "structure_is_from": "Alexandria"}, {"formula": "LaNi4Ge", "space_group": "Cmmm", "share_of_atoms": 0.2, "formation_energy_eV_per_atom": -0.419, "structure_is_by_analogy": true}], "energy_above_that_mixture_meV_per_atom": 11}, "structure": {"cell": {"a": 4.032, "c": 13.778}, "sites": [["La", "2b", 0, 0, 0.25], ["Ni", "2a", 0, 0, 0], ["Ni", "4f", "1/3", "2/3", 0.0725], ["Ge", "4f", "1/3", "2/3", 0.5995]], "relaxed_in": "r²SCAN", "before_relaxation": {"source": "a calculated one from the Alexandria database", "space_group": "P6_3/mmc", "cell": {"a": 4.081, "c": 13.705}, "sites": [["La", "2b", 0, 0, 0.25], ["Ni", "2a", 0, 0, 0], ["Ni", "4f", "1/3", "2/3", 0.0753], ["Ge", "4f", "1/3", "2/3", 0.6006]]}}, "notes_on_the_results": {"notes": ["The relaxed crystal is itself among the listed phases, one from Alexandria.", "No lower state came from starting with parallel or opposed spins."]}, "run_times": {"relaxation_and_ground_state": ["The learned potential PET-OMat, first guess at the structure, which DFT may not use (12 atoms): 11 s on 4 vCPUs (AMD EPYC).", "r²SCAN single point, 9 runs (12 atoms): from 6 s (243 k-points, light settings) to 35 s (243 k-points, spin-polarised, light settings) on 4 vCPUs, summing to 2.1 min.", "r²SCAN single point, 3 runs (24 atoms, spin-polarised, light settings): from 23 s (162 k-points) to 35 s (150 k-points) on 16 vCPUs (AMD EPYC), summing to 90 s.", "r²SCAN relaxation (12 atoms, 243 k-points, 5 steps): 27 s on 4 vCPUs (Intel Xeon).", "r²SCAN single point with band energies (12 atoms, 300 k-points, bands at 108 k-points): 18 s on 4 vCPUs (Intel Xeon 6975P-C).", "Together these used 36 vCPU-minutes."]}}